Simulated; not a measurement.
{"formula": "Ba8ZnGa2", "space_group": "C2/m", "property": "plasma frequency and Fermi velocity", "method": {"name": "r²SCAN", "program": "The DFT code and BoltzTraP2 26.3.1", "known_error": "In our tests on 28 metals, its plasma frequencies missed the measured ones by 13% in the median and were mostly too high, most of all in the magnets Fe and FeSn, at 1.7 and 2.6 times the measured."}, "notes": ["BoltzTraP2 interpolated the bands from 947 irreducible k-points. The sums over the Fermi surface are at 300 K, without spin–orbit coupling. The plasma frequency is Drude's, unscreened. All electrons are taken to have one mean free path λ, which isn't calculated. Correlations that make electrons heavier are left out.", "These are the figures of the magnetic order that is given, and can change much with that order.", "The remaining notes are on the crystal's structure and ground state.", "r²SCAN can give a metal moments that are too large, or that the real one lacks, and can choose the wrong order."], "caution": "The crystal's structure or ground state is in some doubt; see the notes after the results.", "structure": {"cell": {"a": 21.102, "b": 5.831, "c": 8.161, "beta": 105.92}, "sites": [["Ba", "4i", 0.0968, 0, 0.4407], ["Ba", "4i", 0.167, 0, 0.9634], ["Ba", "4i", 0.2933, 0, 0.6827], ["Ba", "4i", 0.4629, 0, 0.2005], ["Zn", "2a", 0, 0, 0], ["Ga", "4i", 0.311, 0, 0.2882]], "relaxed_in": "r²SCAN", "starting_structure": "a calculated one from the Alexandria database"}, "values": {"plasma_frequency_eV": 1.65, "rms_fermi_velocity_1e5_m_per_s": 2.5, "resistivity_times_mean_free_path_1e-16_ohm_m2": 48.0, "lowest_plasma_frequency_eV": 1.43, "highest_plasma_frequency_eV": 1.92, "resistivity_times_mean_free_path_along_best_axis_1e-16_ohm_m2": 36.9, "resistivity_times_mean_free_path_along_worst_axis_1e-16_ohm_m2": 60.8, "spin_polarisation_of_current_percent": 30}, "ground_state": {"method": "r²SCAN", "program": "dft", "energy_above_hull_meV_per_atom": 18, "magnetic_order": "ferromagnetic", "kind_of_order_is_decided_in_this_method": false}, "notes_on_the_results": {"notes": ["The plasma frequency is 1.92 eV along b, 1.56 at 22° from [101] and 1.43 at 27° from [10−1], with a root mean square of 1.65.", "The resistivity times λ is 36.9 × 10⁻¹⁶ Ω m² along b, 52.7 at 27° from [101] and 60.8 at 22° from [10−1], with a harmonic mean of 48.0.", "The mean plasma frequency is 1.33 eV for the majority spin and 0.98 eV for the minority spin, which add in squares. In these sums the two spins have 0.52 and 0.21 states per eV and atom, with root-mean-square velocities of 2.39 and 2.75 × 10⁵ m/s. With one relaxation time, the current's spin polarisation is 30%, in favour of the majority spin.", "The remaining notes are on the crystal's structure and ground state.", "The magnetic order is undecided, since the lowest states are too close to rank with confidence."]}, "run_times": {"this_property": ["r²SCAN single point with band energies, 7 runs (11 atoms, 200 k-points, spin-polarised): from 52 s (bands at 57 k-points) to 2.3 min (bands at 947 k-points) on 16 vCPUs (AMD EPYC), summing to 9.9 min.", "BoltzTraP2, band interpolation and Boltzmann transport, 4 runs (11 atoms): from 3 s (15 bands, 57 irreducible k-points) to 6 s (16 bands, 947 irreducible k-points) on 4 vCPUs (AMD EPYC), summing to 17 s.", "Together these used 2.7 vCPU-hours."]}}